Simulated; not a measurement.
{"formula": "SrGa2SnO6", "space_group": "R-3", "property": "electric field gradients and quadrupole couplings", "method": {"name": "r²SCAN", "program": "dft", "known_error": "In our tests on 74 crystals, 83 quadrupole couplings of various elements lay typically 10% from the measured ones, and within 25% four times in five, though small ones can be far off."}, "notes": ["The gradients are for atoms at rest. Vzz is the tensor's principal value of largest size. A coupling is the size of eQVzz/h, for the isotope's tabulated quadrupole moment Q (Stone, IAEA, INDC(NDS)-0833, 2021).", "Spin–orbit coupling is left out, which can move the gradients at and beside Sn. In our tests it moved some heavy elements' by next to nothing, and Bi's in Bi₂Se₃ by over half.", "The remaining notes are on the crystal's structure and ground state.", "The gap in r²SCAN is typically 20 to 30% too narrow, by our tests."], "values": {"sites": {"Sr": {"Vzz_1e21_V_per_m2": -11.8, "asymmetry": 0.0, "isotope": "87Sr", "quadrupole_coupling_size_MHz": 86.8, "highest_NQR_line_MHz": 14.5}, "Ga": {"Vzz_1e21_V_per_m2": 4.44, "asymmetry": 0.0, "Vzz_axis": "along c", "isotope": "69Ga", "quadrupole_coupling_size_MHz": 18.4, "highest_NQR_line_MHz": 9.18}, "Sn": {"Vzz_1e21_V_per_m2": 7.35, "asymmetry": 0.0}, "O": {"Vzz_1e21_V_per_m2": -3.74, "asymmetry": 0.48, "isotope": "17O", "quadrupole_coupling_size_MHz": 2.31, "highest_NQR_line_MHz": 0.666}}}, "structure": {"cell": {"a": 5.214, "c": 17.738}, "sites": [["Sr", "3a", 0, 0, 0], ["Ga", "6c", 0, 0, 0.1785], ["Sn", "3b", 0, 0, 0.5], ["O", "18f", 0.0044, 0.3236, 0.8925]], "relaxed_in": "r²SCAN", "starting_structure": "a calculated one from the Open Quantum Materials Database"}, "ground_state": {"method": "r²SCAN", "program": "dft", "energy_above_hull_meV_per_atom": 40, "magnetic_order": "none"}, "notes_on_the_results": {"notes": ["By Löwdin's projections, Ga's p orbital along the axis of Vzz holds 0.43 electrons, and the two across it 0.43 each on average. These counts move charge from anions to cations, so they compare only between sites with like neighbours, and to about 0.03 electron. In our tests an imbalance of under 0.2 electron followed the gradient poorly."]}, "run_times": {"this_property": ["r²SCAN single point with electric field gradients (10 atoms, 245 k-points): 9 s on 4 vCPUs (AMD EPYC).", "r²SCAN single point (10 atoms, 245 k-points): 10 s on 4 vCPUs (AMD EPYC).", "Together these used 76 vCPU-seconds."]}}